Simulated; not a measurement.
{"material": "amorphous SiO₂/largely crystalline HfO₂ with an oxide layer of 75% Sr and 25% Nb", "family": "dipole layers between amorphous silica and largely crystalline hafnia", "design": {"dopant": "Nb", "codopant": "Sr", "share": 75}, "added_cations_1e14_per_cm2": {"Nb": 1.81, "Sr": 5.44}, "method": "Learned potentials made this structure. NEP89 quenched the two films, and PET-MAD relaxed them, and then, with every mass set to 25 u, melted the middle of the stack at 5000 K, held it at 3200 K for 4.5 ps, cooled it to 1400 K in 9 ps and then to 100 K, and relaxed it. r²SCAN at 500 eV (PAW, Γ point, dipole correction) then relaxed it for up to 12 steps, towards 0.12 eV/Å. Atoms tagged 0 stayed where the potentials put them, and those tagged 2 moved as one body. The undoped stacks' and crystalline oxides' values were calculated beforehand in the DFT code, with the same PAW files. A threshold shift is the vacuum step of a blank, which is the same stack with a layer of HfO₂, less this stack's.", "check_against_measurements": "This method missed its check: for six elements, differences between mean shifts were 0.32 V off, where 0.25 was allowed and predicting no change gives 0.44. That supports a large change's direction, and not its size. The other quantities are unchecked. No measured shift was compared for Nb. Measured with Sr alone, in other stacks: the most negative of five caps of unknown dose (Kirsch et al., Applied Physics Letters, 2008), whose shifts were 0.25 to 0.6 V in size (Sivasubramani et al., VLSI Symposium 2007).", "limits": "There is no silicon channel, gate metal or fixed charge, and the layer was put at the interface by hand. The potentials have no explicit long-range electrostatics. PET-MAD's energies favour large dipoles more than r²SCAN's do, so it probably exaggerates differences between layers. The slab's free faces can set its gap. The melt's height is fixed by an assumed volume for each oxide, which the added thickness mostly repeats.", "note": "This is one small glass. Its step scatters from glass to glass by 0.6 to 1.2 V, depending on the layer, so only the mean of many is a prediction. A state's shares are as the DFT code divides it among the atoms, and another division would give other shares.", "zero_of_the_shifts": "The blank only adds HfO₂ to HfO₂, which should shift nothing, yet its vacuum step lies 0.26 ± 0.05 V from that of the stack with no layer, for an unknown cause. So the zero of these shifts is unsure by about that much, and those from the blank were mostly more negative than the measured ones.", "threshold_shift_of_all_cells_V": {"mean": -0.974, "standard_error": 0.083, "cells": 128, "mean_from_the_stack_with_no_layer": -0.709}, "r2SCAN": {"vacuum_step_hafnia_less_silica_eV": -1.312, "slab_gap_eV": 3.798, "highest_filled_state_shares": {"Si": 0.05, "O": 0.94, "Hf": 0.0, "Nb": 0.0, "Sr": 0.01}, "lowest_empty_state_shares": {"Si": 0.0, "O": 0.35, "Hf": 0.14, "Nb": 0.51, "Sr": 0.01}, "threshold_shift_V": -0.54, "largest_force_left_eV_per_angstrom": 0.091, "dopants": {"Nb": {"effective_coordination_number": 4.55, "oxygen_bond_angstrom": 1.93, "share_of_its_oxygens_on_Si": 0.27, "share_of_its_oxygens_on_Hf": 0.55}, "Sr": {"effective_coordination_number": 5.37, "oxygen_bond_angstrom": 2.547, "share_of_its_oxygens_on_Si": 0.68, "share_of_its_oxygens_on_Hf": 0.36}}, "Si_O_Si_bridges": 41, "oxygens_on_one_Si": 15, "O_O_bonds": 0}, "structure_from_the_learned_potentials": {"cell_angstrom": [10.5, 10.5, 29.0], "elements": "Si Si Si O O O O O Si O O O O O O O O O Si O Si O O O Si O O O O O Si O Si O O Si Si O Si Si Si O O O Si O O O Si O O Si O Si Si O O O O O O O O Si O O O Si Si O Si Si Hf O O Hf Hf O Hf O O O O O O Hf O Hf O Hf Hf O O Hf Hf O O O O Hf O O Hf O O O O Hf Hf Hf O Hf O O O O O Hf O O O O O Hf O Hf Hf O Hf O O O Hf O Hf O O O O O Hf O O O O Nb O Sr O Sr O O Sr O Nb O O Sr Sr Sr O O O", "tags": "1010001100100101101101001010101101011000111101100110110100011001010110001221222122211212222212121222111211211122111121211121212211112222212111211111111111111111111", "positions_angstrom": [[3.087, 9.71, 12.768], [5.356, 6.507, 5.788], [3.996, 1.168, 9.419], [4.18, 5.397, 5.627], [1.628, 4.806, 5.556], [1.114, 8.47, 7.722], [6.706, 9.804, 11.422], [5.814, 2.66, 12.758], [8.049, 5.33, 6.0], [6.78, 2.412, 8.453], [3.024, 9.517, 14.381], [6.089, 2.103, 5.936], [2.906, 4.525, 7.852], [4.382, 2.235, 10.642], [0.042, 10.028, 5.924], [10.231, 1.812, 12.893], [4.088, 5.21, 10.238], [6.75, 5.894, 5.195], [2.977, 5.561, 9.15], [4.319, 8.688, 12.027], [1.043, 8.726, 6.13], [5.538, 7.991, 9.718], [2.514, 9.02, 5.571], [9.442, 9.755, 8.256], [0.933, 1.714, 9.311], [4.476, 9.098, 7.474], [2.009, 8.377, 12.449], [7.927, 3.803, 6.509], [10.163, 9.717, 12.414], [8.487, 1.21, 6.705], [0.302, 4.588, 10.29], [2.4, 1.125, 9.36], [0.017, 8.71, 8.88], [3.24, 2.897, 13.184], [3.513, 2.834, 5.915], [0.406, 0.61, 12.052], [9.306, 3.064, 12.347], [0.571, 7.324, 5.47], [4.574, 1.642, 6.288], [4.758, 7.742, 8.308], [5.354, 9.196, 10.855], [0.03, 0.993, 10.464], [4.562, 10.278, 9.938], [6.497, 5.265, 12.497], [0.358, 5.767, 5.909], [0.863, 3.278, 9.545], [0.752, 8.933, 10.264], [5.62, 6.753, 7.371], [9.351, 6.058, 8.435], [1.513, 5.648, 9.99], [9.323, 4.967, 9.622], [4.083, 9.208, 5.894], [4.329, 0.506, 12.748], [8.413, 4.928, 16.61], [9.804, 0.37, 7.128], [9.524, 7.471, 9.135], [4.896, 7.964, 5.169], [0.142, 5.61, 7.53], [4.504, 1.344, 7.892], [2.946, 0.652, 16.474], [8.6, 3.762, 13.614], [0.369, 1.413, 7.832], [4.37, 0.25, 5.47], [4.34, 2.075, 12.335], [9.456, 5.36, 5.174], [10.258, 7.041, 12.065], [3.315, 7.041, 8.475], [0.5, 8.391, 11.828], [3.654, 9.845, 15.838], [8.207, 6.273, 7.321], [3.06, 4.377, 6.228], [7.349, 2.369, 6.917], [3.152, 3.824, 14.977], [9.903, 5.143, 23.774], [6.406, 7.95, 23.83], [10.03, 7.445, 18.213], [1.156, 9.101, 23.399], [9.905, 10.393, 23.776], [8.153, 3.85, 23.404], [2.929, 1.179, 20.141], [1.155, 7.631, 22.008], [1.153, 5.106, 21.817], [2.903, 5.143, 23.77], [2.924, 3.898, 19.232], [7.862, 9.515, 15.475], [2.905, 1.267, 22.3], [1.078, 1.472, 18.305], [8.156, 9.1, 23.403], [6.401, 2.7, 23.831], [6.404, 1.264, 22.305], [1.154, 3.851, 23.398], [8.152, 2.379, 22.017], [8.665, 8.973, 18.397], [2.905, 6.517, 22.3], [8.004, 4.931, 19.597], [4.663, 10.356, 21.818], [6.511, 6.124, 20.181], [2.905, 7.953, 23.826], [4.66, 5.107, 21.819], [4.655, 3.85, 23.401], [10.194, 8.478, 16.481], [4.365, 3.297, 16.774], [1.245, 0.035, 19.712], [8.155, 7.63, 22.014], [6.222, 9.232, 19.297], [10.195, 3.808, 19.068], [8.153, 5.104, 21.82], [2.8, 7.628, 18.468], [10.415, 2.813, 17.209], [3.04, 2.141, 17.824], [4.657, 7.631, 22.012], [9.902, 1.264, 22.303], [0.856, 8.703, 18.989], [9.841, 0.654, 20.166], [2.186, 5.307, 14.308], [7.759, 0.834, 17.821], [8.154, 10.354, 21.821], [6.281, 2.457, 17.299], [6.404, 5.141, 23.777], [3.34, 8.538, 16.809], [1.233, 6.247, 18.122], [2.865, 6.321, 20.221], [1.153, 10.356, 21.816], [7.907, 10.427, 19.646], [9.908, 7.952, 23.826], [4.759, 10.472, 19.744], [4.658, 9.101, 23.401], [1.152, 2.38, 22.009], [1.224, 4.945, 19.689], [9.943, 4.659, 16.202], [9.796, 6.263, 20.078], [8.327, 6.086, 17.838], [6.406, 6.514, 22.304], [4.655, 2.381, 22.011], [9.904, 6.516, 22.302], [6.405, 10.391, 23.779], [2.906, 10.393, 23.769], [8.124, 3.577, 17.504], [2.902, 2.703, 23.824], [6.205, 3.888, 19.025], [4.659, 5.117, 19.604], [6.442, 1.157, 20.283], [9.905, 2.702, 23.828], [9.849, 1.175, 16.167], [1.992, 0.387, 12.197], [9.057, 10.041, 16.653], [5.257, 9.909, 15.738], [6.13, 8.053, 17.079], [4.871, 1.247, 18.208], [6.558, 0.364, 13.897], [4.867, 4.792, 14.52], [8.281, 2.655, 11.206], [6.336, 4.054, 10.313], [3.19, 9.214, 19.588], [6.568, 4.189, 13.943], [6.601, 2.526, 15.378], [10.456, 4.187, 11.827], [3.7, 6.234, 12.527], [10.354, 5.696, 13.949], [7.913, 0.708, 9.936], [1.741, 3.211, 16.482], [7.416, 5.377, 15.452], [4.495, 6.489, 18.222]]}, "structure_after_r2SCAN": {"cell_angstrom": [10.5, 10.5, 29.0], "elements": "Si Si Si O O O O O Si O O O O O O O O O Si O Si O O O Si O O O O O Si O Si O O Si Si O Si Si Si O O O Si O O O Si O O Si O Si Si O O O O O O O O Si O O O Si Si O Si Si Hf O O Hf Hf O Hf O O O O O O Hf O Hf O Hf Hf O O Hf Hf O O O O Hf O O Hf O O O O Hf Hf Hf O Hf O O O O O Hf O O O O O Hf O Hf Hf O Hf O O O Hf O Hf O O O O O Hf O O O O Nb O Sr O Sr O O Sr O Nb O O Sr Sr Sr O O O", "tags": "1010001100100101101101001010101101011000111101100110110100011001010110001221222122211212222212121222111211211122111121211121212211112222212111211111111111111111111", "positions_angstrom": [[3.115, 9.768, 12.704], [5.356, 6.507, 5.788], [3.972, 1.149, 9.391], [4.18, 5.397, 5.627], [1.628, 4.806, 5.556], [1.114, 8.47, 7.722], [6.778, 9.782, 11.367], [5.824, 2.722, 12.543], [8.049, 5.33, 6.0], [6.78, 2.412, 8.453], [3.032, 9.615, 14.316], [6.089, 2.103, 5.936], [2.906, 4.525, 7.852], [4.289, 2.279, 10.548], [0.042, 10.028, 5.924], [10.255, 1.867, 12.892], [4.115, 5.224, 10.216], [6.75, 5.894, 5.195], [2.992, 5.561, 9.139], [4.374, 8.737, 12.018], [1.043, 8.726, 6.13], [5.542, 7.987, 9.711], [2.514, 9.02, 5.571], [9.442, 9.755, 8.256], [0.958, 1.696, 9.304], [4.476, 9.098, 7.474], [2.047, 8.43, 12.388], [7.927, 3.803, 6.509], [10.203, 9.764, 12.423], [8.487, 1.21, 6.705], [0.35, 4.579, 10.249], [2.383, 1.001, 9.321], [0.017, 8.71, 8.88], [3.265, 2.976, 13.076], [3.513, 2.834, 5.915], [0.423, 0.664, 12.05], [9.366, 3.13, 12.306], [0.571, 7.324, 5.47], [4.574, 1.642, 6.288], [4.758, 7.742, 8.308], [5.403, 9.207, 10.827], [0.031, 1.028, 10.465], [4.638, 10.312, 9.926], [6.496, 5.317, 12.358], [0.358, 5.767, 5.909], [0.952, 3.265, 9.532], [0.762, 8.995, 10.239], [5.62, 6.753, 7.371], [9.351, 6.058, 8.435], [1.535, 5.659, 9.96], [9.358, 4.94, 9.598], [4.083, 9.208, 5.894], [4.346, 0.568, 12.657], [8.544, 4.73, 16.323], [9.804, 0.37, 7.128], [9.533, 7.467, 9.142], [4.896, 7.964, 5.169], [0.142, 5.61, 7.53], [4.504, 1.344, 7.892], [2.922, 0.137, 16.732], [8.639, 3.862, 13.537], [0.369, 1.413, 7.832], [4.37, 0.25, 5.47], [4.335, 2.129, 12.219], [9.456, 5.36, 5.174], [10.269, 7.11, 11.984], [3.315, 7.041, 8.475], [0.529, 8.451, 11.793], [3.756, 9.638, 15.755], [8.207, 6.273, 7.321], [3.06, 4.377, 6.228], [7.349, 2.369, 6.917], [3.226, 3.863, 14.875], [10.076, 4.868, 23.389], [6.58, 7.675, 23.444], [10.208, 7.147, 17.812], [1.33, 8.826, 23.014], [10.078, 10.118, 23.39], [8.327, 3.575, 23.018], [3.097, 0.901, 19.757], [1.328, 7.356, 21.623], [1.326, 4.832, 21.431], [3.077, 4.868, 23.385], [3.062, 3.636, 18.98], [7.944, 9.315, 15.11], [3.078, 0.992, 21.915], [1.143, 1.423, 18.128], [8.33, 8.825, 23.018], [6.575, 2.425, 23.445], [6.577, 0.989, 21.92], [1.327, 3.576, 23.013], [8.326, 2.104, 21.632], [8.889, 8.718, 18.0], [3.079, 6.242, 21.915], [8.202, 4.638, 19.273], [4.836, 10.081, 21.432], [6.662, 5.85, 19.828], [3.079, 7.678, 23.44], [4.833, 4.832, 21.433], [4.828, 3.576, 23.015], [10.194, 8.001, 15.976], [4.459, 3.103, 16.548], [1.417, -0.226, 19.29], [8.329, 7.355, 21.629], [6.39, 8.967, 18.847], [10.221, 3.634, 18.789], [8.327, 4.829, 21.435], [2.978, 7.346, 18.12], [10.501, 2.558, 16.899], [3.159, 1.953, 17.643], [4.83, 7.356, 21.627], [10.076, 0.99, 21.918], [1.059, 8.499, 18.402], [10.01, 0.321, 19.789], [2.29, 5.396, 14.282], [7.936, 0.586, 17.436], [8.327, 10.08, 21.435], [6.418, 2.229, 16.996], [6.577, 4.866, 23.392], [3.64, 8.131, 16.42], [1.418, 5.972, 17.753], [3.026, 6.061, 19.843], [1.326, 10.081, 21.431], [8.077, 10.158, 19.24], [10.081, 7.677, 23.441], [4.927, 10.181, 19.351], [4.832, 8.826, 23.016], [1.326, 2.105, 21.624], [1.359, 4.7, 19.339], [10.088, 4.515, 15.948], [10.026, 6.067, 19.735], [8.47, 5.832, 17.592], [6.579, 6.239, 21.919], [4.828, 2.106, 21.626], [10.077, 6.241, 21.917], [6.578, 10.116, 23.394], [3.079, 10.118, 23.384], [8.288, 3.308, 17.106], [3.076, 2.428, 23.439], [6.416, 3.617, 18.691], [4.856, 4.846, 19.249], [6.616, 0.857, 19.905], [10.078, 2.427, 23.442], [10.068, 0.853, 15.866], [2.01, 0.451, 12.162], [9.221, 9.717, 16.247], [5.338, 9.881, 15.6], [6.247, 7.715, 16.645], [5.023, 1.09, 17.937], [6.594, 0.317, 13.718], [4.963, 4.821, 14.444], [8.341, 2.696, 11.172], [6.346, 4.072, 10.232], [3.363, 8.899, 19.271], [6.612, 4.189, 13.765], [6.659, 2.442, 15.072], [10.535, 4.217, 11.796], [3.816, 6.267, 12.48], [10.49, 5.926, 13.947], [7.943, 0.752, 9.905], [1.848, 2.977, 16.221], [7.463, 5.325, 15.31], [4.662, 6.174, 17.853]]}, "run_times": ["melt and quench of 2 cells with the learned potential PET-MAD, 64 runs (163 atoms): 3,030 to 8,620 s each on 4 vCPUs (AMD EPYC, Intel Xeon).", "r²SCAN relaxation, 128 runs (163 atoms): 146 to 1,236 s each on 16 vCPUs (AMD EPYC, Intel Xeon).", "HSE06 single point, 4 runs (163 atoms): 432 to 804 s each on 16 vCPUs (AMD EPYC)."]}